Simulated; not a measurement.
{"formula": "Ca3SeO6", "space_group": "P2_1/c", "property": "spin–orbit splittings at the band edges", "method": {"name": "r²SCAN with spin–orbit coupling", "program": "dft", "known_error": "In our tests on 11 semiconductors with no atom heavier than tellurium, r²SCAN's split-off energies were typically 5% under the measured ones (in Carrier and Wei, arXiv:cond-mat/0403409), while its gaps are usually too narrow, and its spin splittings have had only one test against measurement (Sakano et al., arXiv:1205.3005)."}, "notes": ["The bands, and so the gap, were made self-consistent with spin–orbit coupling, with no atom moved.", "The crystal has an inversion, which with time reversal keeps every level twofold, so no band's spins are split.", "Coordinates of k are in the reciprocal axes of the conventional cell.", "The remaining notes are on the crystal's structure and ground state.", "The gap in r²SCAN is typically 20 to 30% too narrow, by our tests."], "structure": {"cell": {"a": 5.455, "b": 5.657, "c": 9.547, "beta": 125.02}, "sites": [["Ca", "2a", 0, 0, 0], ["Ca", "4e", 0.2328, 0.0532, 0.7474], ["Se", "2d", 0.5, 0, 0.5], ["O", "4e", 0.1885, 0.1764, 0.4562], ["O", "4e", 0.2712, 0.736, 0.4404], ["O", "4e", 0.3786, 0.0405, 0.2814]], "relaxed_in": "r²SCAN", "starting_structure": "a guess, made by putting other elements into another crystal's structure, and relaxing or resizing it with learned potentials"}, "values": {"r²SCAN_gap_without_the_coupling_eV": 3.49, "r²SCAN_gap_with_the_coupling_eV": 3.49, "valence_top_at": "zone-boundary point k = (0, 0.5, 0.5)", "conduction_bottom_at": "Γ", "valence_spin_splitting_meV": 0, "valence_spin_splitting_coefficient_α_eV_Å": 0, "conduction_spin_splitting_meV": 0, "conduction_spin_splitting_coefficient_α_eV_Å": 0}, "ground_state": {"method": "r²SCAN", "program": "dft", "energy_above_hull_meV_per_atom": 9, "magnetic_order": "none"}, "notes_on_the_results": {"notes": ["Without the coupling, neither edge is a threefold level that lies clear of the other bands, so no split-off energy is given."]}, "run_times": {"this_property": ["r²SCAN+SOC single point with band energies (20 atoms, 36 k-points, with a search for the band edges over many further k-points): 14 s on 16 vCPUs (AMD EPYC)."]}}